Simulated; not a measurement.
{"formula": "ZnGeAsP", "space_group": "I2_12_12_1", "property": "relaxed structure and formation energy", "method": {"name": "r²SCAN", "program": "dft", "known_error": "On compounds other than oxides and halides in our tests, it missed measured formation enthalpies by 0.06 eV per atom and volumes by 1.6% on average. Its competing phases and elements may have used one too. Put on one zero, their energies agreed within 0.13 meV per atom in nine of ten, but about one magnetic run in fifty ended in another state."}, "notes": ["A learned potential took the relaxation's first steps, and DFT finished it. No distortion of lower symmetry was looked for, except any that an order of spins or orbitals brings, so the crystal may be unstable against one.", "The hull is built from a list of measured and predicted phases of these elements, in the same method. Most of those were relaxed by a learned potential and then loosely by DFT, which in a few left the potential's cell as it was.", "The formation energy is relative to hcp Zn, diamond Ge, black As (not its usual form) and black P (measured enthalpies usually start from red P or else from white P, which lies higher).", "Our list of phases has no other structure of this formula, so none was compared.", "The relaxed crystal is itself among the listed phases, one from the Materials Project.", "The gap in r²SCAN is typically 20 to 30% too narrow, by our tests."], "values": {"formation_energy_eV_per_atom": -0.252, "energy_above_hull_meV_per_atom": 7, "cohesive_energy_eV_per_atom": 3.15, "band_gap_eV": 1.19, "gap_is_direct": false, "least_direct_gap_eV": 1.22, "density_g_per_cm3": 4.78, "volume_Å3_per_atom": 21.16, "magnetic_order": "none", "dimensions_of_bonding": 3, "is_polar": false, "nearest_neighbours_Å": {"Ge–P": 2.35, "Zn–P": 2.37, "Ge–As": 2.42}, "neighbours": {"Zn": "2 P at 2.37 Å and 2 As at 2.44 Å [ZnP₂As₂ tetrahedron, angles 106 to 115°]", "Ge": "2 P at 2.35 Å and 2 As at 2.42 Å [GeP₂As₂ tetrahedron]", "As": "2 Ge at 2.42 Å and 2 Zn at 2.44 Å", "P": "2 Ge at 2.35 Å and 2 Zn at 2.37 Å"}, "shortest_distances_of_other_pairs_Å": {"Zn–Zn": 3.77, "Zn–Ge": 3.83, "Ge–Ge": 3.86}, "lowest_mixture_of_other_formulas": [{"formula": "ZnGeAs2", "space_group": "I-42d", "share_of_atoms": 0.5, "formation_energy_eV_per_atom": -0.229, "structure_is_from": "the Materials Project"}, {"formula": "ZnGeP2", "space_group": "I-42d", "share_of_atoms": 0.5, "formation_energy_eV_per_atom": -0.29, "structure_is_from": "the Materials Project"}], "energy_above_that_mixture_meV_per_atom": 7}, "structure": {"cell": {"a": 5.534, "b": 5.574, "c": 10.975}, "sites": [["Zn", "4c", 0, 0.25, 0.1166], ["Ge", "4c", 0, 0.25, 0.6223], ["As", "4a", 0.7533, 0, 0.25], ["P", "4b", 0.25, 0.992, 0]], "relaxed_in": "r²SCAN", "before_relaxation": {"source": "a calculated one from the Materials Project", "space_group": "I2_12_12_1", "cell": {"a": 5.604, "b": 5.639, "c": 11.116}, "sites": [["Zn", "4c", 0, 0.25, 0.1189], ["Ge", "4c", 0, 0.25, 0.6203], ["As", "4a", 0.7509, 0, 0.25], ["P", "4b", 0.25, 0.9943, 0]]}}, "notes_on_the_results": {"notes": ["Through its 2 As and 2 P, Zn shares corners with 4 Zn (Zn–P/As–Zn 105 to 112°) and 8 Ge. Through its 2 As and 2 P, Ge shares corners with 8 Zn and 4 Ge (Ge–P/As–Ge 109 to 110°).", "No moments survive from a start with parallel spins.", "The band gap is indirect, from Γ to the zone-boundary point k = (0.5, 0.5, 0). The least direct gap lies at Γ. Here k is in the reciprocal axes of the conventional cell."]}, "run_times": {"relaxation_and_ground_state": ["The learned potential PET-MAD, first guess at the structure, which DFT may not use (8 atoms): 8 s on 4 vCPUs (AMD EPYC).", "r²SCAN single point, 2 runs (8 atoms): 12 s (48 k-points, spin-polarised) and 15 s (245 k-points) on 4 vCPUs (AMD EPYC).", "r²SCAN relaxation (8 atoms, 48 k-points, 6 steps): 13 s on 4 vCPUs (AMD EPYC).", "r²SCAN single point with band energies, 2 runs (8 atoms, 72 k-points): 7 s (bands at 16 k-points) and 20 s (bands at 80 k-points) on 4 vCPUs (AMD EPYC).", "Together these used 5.0 vCPU-minutes."]}}